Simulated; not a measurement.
{"formula": "Cu4NiSi2S7", "space_group": "P1", "property": "effective masses", "method": {"name": "r²SCAN without spin–orbit coupling or phonons, as the bare bands' conductivity masses, averaged over each edge's carriers at 300 K", "program": "The DFT code and BoltzTraP2 26.3.1", "known_error": "We have no test on magnets or on bands as narrow as its electrons', whose masses depend strongly on the functional, and whose real carriers often hop as small polarons."}, "notes": ["A carrier's mass is the harmonic mean over directions.", "The distance to the next band is the least at one k-point, among the states within 0.1 eV of the edge.", "The moments are held in their order, which a real crystal may have lost at 300 K. Another order, even of nearly the same energy, can halve or double a heavy mass.", "The remaining notes are on the crystal's structure and ground state.", "r²SCAN can choose the wrong magnetic order, or give one to a crystal that really has none."], "caution": "Some of these results are doubtful; see the notes after them.", "structure": {"cell": {"a": 5.258, "b": 6.298, "c": 8.15, "alpha": 97.33, "beta": 91.13, "gamma": 114.22}, "sites": [["Cu", "1a", 0, 0, 0], ["Cu", "1a", 0.1305, 0.2939, 0.4272], ["Cu", "1a", 0.4181, 0.8529, 0.2954], ["Cu", "1a", 0.5775, 0.157, 0.7214], ["Ni", "1a", 0.3073, 0.6055, 0.8704], ["Si", "1a", 0.7185, 0.424, 0.1436], ["Si", "1a", 0.8826, 0.7227, 0.5755], ["S", "1a", 0.086, 0.7017, 0.0808], ["S", "1a", 0.2362, 0.0015, 0.507], ["S", "1a", 0.4004, 0.3009, 0.9424], ["S", "1a", 0.559, 0.5695, 0.3618], ["S", "1a", 0.6938, 0.8562, 0.7685], ["S", "1a", 0.8022, 0.1439, 0.2094], ["S", "1a", 0.9749, 0.4463, 0.6493]], "relaxed_in": "r²SCAN", "starting_structure": "a measured one from the Crystallography Open Database"}, "values": {"electron_mass_mₑ": 6.5, "electron_masses_by_direction_mₑ": {"at 33° from the normal to the ab plane": 2.6, "at 18° from the normal to the ac plane": 18, "at 32° from the normal to the bc plane": 41}, "electron_density_of_states_mass_mₑ": 9.6, "effective_density_of_conduction_states_at_300_K_per_cm3": 7.5e+20, "distance_to_the_next_conduction_band_of_its_spin_eV": 0.18, "hole_mass_mₑ": 0.77, "hole_masses_by_direction_mₑ": {"at 44° from c": 0.37, "at 12° from the normal to the ac plane": 0.99, "at 45° from a": 7.0}, "hole_density_of_states_mass_mₑ": 1.2, "effective_density_of_valence_states_at_300_K_per_cm3": 3.3e+19, "distance_to_the_next_valence_band_of_its_spin_eV": 0.1}, "ground_state": {"method": "r²SCAN", "program": "dft", "energy_above_hull_meV_per_atom": 4, "magnetic_order": "antiferromagnetic"}, "notes_on_the_results": {"notes": ["The gap of these bands, 0.21 eV, is well under HSE06's, 1.50, but HSE06 can overstate the gaps of such compounds, so either may be the nearer.", "The real crystal may be a metal, without these band edges.", "The magnetic cell is twice as large as the crystal's primitive cell. That folds the bands, so the next band can be the same one, brought from another wavevector.", "The remaining notes are on the crystal's structure and ground state.", "The crystal's relaxation began in space group C2 with 14 atoms in the primitive cell, and didn't keep that symmetry.", "Calculated moments can open a gap as narrow as this crystal's in one that is really a metal, as r²SCAN's do in TaSe₂, though a real gap may also be wider."]}, "run_times": {"this_property": ["r²SCAN single point with band energies, 8 runs (28 atoms, 200 k-points, spin-polarised): from 2.3 min (bands at 1 k-point) to 24 min (bands at 291 k-points) on 16 vCPUs (AMD EPYC), summing to 73 min.", "BoltzTraP2, band interpolation and Boltzmann transport (28 atoms, 14 bands, 588 irreducible k-points): 10 s on 4 vCPUs (AMD EPYC).", "Together these used 19 vCPU-hours."]}}